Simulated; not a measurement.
{"material": "amorphous SiO₂/largely crystalline HfO₂ with an oxide layer of 75% Zr and 25% Mg", "family": "dipole layers between amorphous silica and largely crystalline hafnia", "design": {"dopant": "Mg", "codopant": "Zr", "share": 75}, "added_cations_1e14_per_cm2": {"Mg": 1.81, "Zr": 5.44}, "method": "Learned potentials made this structure. NEP89 quenched the two films, and PET-MAD relaxed them, and then, with every mass set to 25 u, melted the middle of the stack at 5000 K, held it at 3200 K for 4.5 ps, cooled it to 1400 K in 9 ps and then to 100 K, and relaxed it. r²SCAN at 500 eV (PAW, Γ point, dipole correction) then relaxed it for up to 12 steps, towards 0.12 eV/Å. Atoms tagged 0 stayed where the potentials put them, and those tagged 2 moved as one body. The undoped stacks' and crystalline oxides' values were calculated beforehand in the DFT code, with the same PAW files. A threshold shift is the vacuum step of a blank, which is the same stack with a layer of HfO₂, less this stack's.", "check_against_measurements": "This method missed its check: for six elements, differences between mean shifts were 0.32 V off, where 0.25 was allowed and predicting no change gives 0.44. That supports a large change's direction, and not its size. The other quantities are unchecked. No measured shift was compared for Zr.", "limits": "There is no silicon channel, gate metal or fixed charge, and the layer was put at the interface by hand. The potentials have no explicit long-range electrostatics. PET-MAD's energies favour large dipoles more than r²SCAN's do, so it probably exaggerates differences between layers. The slab's free faces can set its gap. The melt's height is fixed by an assumed volume for each oxide, which the added thickness mostly repeats.", "note": "This is one small glass. Its step scatters from glass to glass by 0.6 to 1.2 V, depending on the layer, so only the mean of many is a prediction. A state's shares are as the DFT code divides it among the atoms, and another division would give other shares.", "zero_of_the_shifts": "The blank only adds HfO₂ to HfO₂, which should shift nothing, yet its vacuum step lies 0.26 ± 0.05 V from that of the stack with no layer, for an unknown cause. So the zero of these shifts is unsure by about that much, and those from the blank were mostly more negative than the measured ones. This layer's mean shift is negative from the blank and positive from the stack with no layer, so the calculation doesn't show which way it moves a threshold.", "threshold_shift_of_all_cells_V": {"mean": -0.092, "standard_error": 0.061, "cells": 128, "mean_from_the_stack_with_no_layer": 0.173}, "r2SCAN": {"vacuum_step_hafnia_less_silica_eV": -0.574, "slab_gap_eV": 4.107, "highest_filled_state_shares": {"O": 0.95, "Si": 0.0, "Hf": 0.04, "Mg": 0.0, "Zr": 0.0}, "lowest_empty_state_shares": {"O": 0.35, "Si": 0.02, "Hf": 0.08, "Mg": 0.0, "Zr": 0.55}, "threshold_shift_V": -0.765, "largest_force_left_eV_per_angstrom": 0.567, "dopants": {"Mg": {"effective_coordination_number": 4.28, "oxygen_bond_angstrom": 1.989, "share_of_its_oxygens_on_Si": 0.5, "share_of_its_oxygens_on_Hf": 0.38}, "Zr": {"effective_coordination_number": 5.24, "oxygen_bond_angstrom": 2.085, "share_of_its_oxygens_on_Si": 0.29, "share_of_its_oxygens_on_Hf": 0.5}}, "Si_O_Si_bridges": 43, "oxygens_on_one_Si": 9, "O_O_bonds": 0}, "structure_from_the_learned_potentials": {"cell_angstrom": [10.5, 10.5, 29.0], "elements": "O Si O O O O Si O O O Si O O O Si O O Si O Si O Si O O O Si O Si Si O Si Si O O O O Si O O O O O Si O O O O O Si Si Si Si O O O O O O O O Si O O Si Si Si O O Si O Si O Hf O O O Hf Hf Hf O O O Hf Hf O O O Hf Hf O O Hf O O O O Hf O O Hf Hf Hf O O O O O O Hf O Hf O O O O O Hf O Hf Hf O Hf O Hf O O O O O O Hf O Hf O O O O O Hf Hf O O O O Mg O O O O O Zr O O Zr Zr O Zr Mg O O O O O Zr O Zr", "tags": "1010111101100101101110101000101111011100001000010010101001000001011011002222222111221221121211111221122211222111212121212121212122112212121112111111111111111111111111", "positions_angstrom": [[3.646, 0.843, 14.639], [9.276, 6.598, 8.867], [2.632, 10.422, 11.207], [2.996, 5.014, 5.15], [7.076, 2.957, 10.669], [8.512, 7.525, 12.694], [8.275, 3.47, 11.664], [1.288, 1.5, 13.009], [1.563, 6.036, 6.881], [8.619, 6.356, 10.327], [0.972, 0.594, 11.714], [9.256, 2.443, 7.435], [2.486, 1.594, 8.875], [10.277, 1.285, 15.234], [8.118, 1.306, 7.324], [10.419, 9.968, 11.83], [3.964, 7.76, 10.976], [5.619, 5.34, 8.421], [4.932, 1.245, 10.17], [3.458, 0.614, 9.848], [5.987, 1.581, 13.597], [3.418, 9.474, 7.404], [9.756, 4.37, 14.341], [8.483, 7.932, 8.349], [4.098, 9.183, 13.176], [4.455, 5.193, 5.853], [5.246, 6.572, 5.491], [1.819, 4.564, 6.218], [3.915, 9.678, 14.722], [4.248, 5.209, 7.511], [3.092, 8.7, 11.987], [0.65, 3.217, 10.324], [4.095, 5.811, 16.728], [9.73, 3.704, 10.97], [0.328, 7.123, 8.814], [6.238, 6.832, 11.758], [7.39, 1.012, 12.967], [1.882, 3.879, 11.201], [0.644, 3.569, 8.722], [4.739, 2.2, 7.567], [10.146, 8.079, 6.44], [4.772, 8.794, 6.828], [7.817, 6.425, 11.76], [6.522, 4.073, 7.902], [7.016, 1.912, 6.29], [3.622, 9.763, 9.007], [6.17, 6.789, 7.949], [7.086, 0.498, 11.429], [5.922, 2.996, 6.811], [5.887, 7.631, 6.576], [6.587, 1.464, 10.195], [8.675, 8.676, 6.923], [1.768, 8.041, 12.449], [8.685, 10.321, 6.972], [0.646, 1.613, 10.508], [0.257, 4.085, 6.115], [2.465, 3.141, 6.739], [7.828, 4.881, 12.29], [2.119, 8.528, 7.257], [7.323, 1.287, 8.738], [10.026, 3.853, 7.568], [3.101, 0.407, 6.671], [5.366, 3.873, 5.551], [4.794, 6.363, 11.215], [0.922, 7.451, 7.32], [4.534, 2.12, 14.01], [3.875, 2.779, 12.665], [9.201, 5.213, 7.968], [2.946, 4.118, 12.451], [5.148, 5.415, 9.94], [3.167, 1.871, 7.419], [7.318, 8.254, 6.086], [9.735, 2.514, 22.32], [8.38, 9.518, 23.781], [3.13, 6.014, 23.79], [8.38, 6.014, 23.782], [9.748, 6.013, 22.313], [7.078, 4.262, 23.42], [9.748, 9.515, 22.312], [9.468, 5.916, 20.17], [6.453, 4.293, 18.156], [6.971, 2.489, 19.949], [1.833, 7.764, 23.42], [7.085, 7.765, 23.412], [1.503, 7.782, 18.064], [8.322, 0.778, 21.83], [5.93, 2.516, 23.848], [0.312, 2.587, 18.599], [0.275, 6.066, 18.532], [3.072, 4.257, 21.839], [0.238, 9.67, 16.587], [1.825, 0.766, 23.428], [9.352, 4.29, 18.126], [4.148, 9.549, 20.304], [6.956, 9.586, 19.548], [4.371, 8.039, 18.264], [3.176, 4.181, 16.219], [0.678, 2.514, 23.85], [5.601, 4.262, 22.036], [5.538, 2.431, 18.496], [5.418, 6.161, 18.257], [4.496, 6.015, 22.318], [0.352, 4.262, 22.037], [5.94, 6.02, 23.84], [9.486, 0.912, 18.124], [9.52, 2.552, 20.149], [3.084, 7.766, 21.836], [5.6, 0.768, 22.036], [4.483, 2.516, 22.327], [4.299, 2.482, 20.187], [3.046, 0.692, 19.706], [4.26, 5.889, 19.952], [5.941, 9.513, 23.842], [8.145, 2.856, 16.04], [5.61, 7.766, 22.024], [7.708, 9.472, 16.432], [7.078, 0.767, 23.419], [1.443, 4.289, 18.14], [4.495, 9.516, 22.32], [0.215, 9.458, 18.565], [3.121, 2.517, 23.808], [2.948, 7.863, 19.66], [8.322, 4.255, 21.831], [7.981, 4.34, 19.711], [0.688, 6.018, 23.844], [1.726, 9.565, 19.873], [3.129, 9.517, 23.792], [6.928, 6.054, 19.936], [0.352, 0.769, 22.037], [3.07, 0.778, 21.841], [7.981, 7.78, 19.692], [1.785, 6.043, 19.932], [1.827, 4.262, 23.426], [8.372, 2.516, 23.799], [7.744, 6.409, 15.469], [0.362, 7.765, 22.027], [5.149, 9.364, 15.673], [8.335, 7.767, 21.826], [8.092, 0.78, 19.684], [2.839, 4.243, 19.72], [9.435, 9.652, 20.185], [0.688, 9.512, 23.843], [0.061, 6.015, 16.483], [6.901, 1.015, 17.781], [10.389, 8.293, 12.7], [1.73, 2.49, 19.985], [3.897, 5.402, 12.167], [3.839, 3.509, 17.979], [2.468, 9.252, 15.351], [2.176, 4.305, 13.883], [8.147, 8.241, 14.803], [6.791, 7.58, 17.953], [4.549, 3.199, 15.21], [8.456, 0.934, 16.16], [5.876, 9.475, 17.64], [4.422, 0.641, 18.184], [8.866, 4.87, 16.011], [0.919, 7.853, 15.994], [10.029, 8.187, 14.634], [8.44, 2.29, 12.794], [9.51, 7.788, 18.411], [7.96, 10.484, 14.064], [1.669, 2.705, 15.925], [1.531, 0.54, 15.985], [1.582, 0.892, 18.012], [0.548, 2.955, 14.217]]}, "structure_after_r2SCAN": {"cell_angstrom": [10.5, 10.5, 29.0], "elements": "O Si O O O O Si O O O Si O O O Si O O Si O Si O Si O O O Si O Si Si O Si Si O O O O Si O O O O O Si O O O O O Si Si Si Si O O O O O O O O Si O O Si Si Si O O Si O Si O Hf O O O Hf Hf Hf O O O Hf Hf O O O Hf Hf O O Hf O O O O Hf O O Hf Hf Hf O O O O O O Hf O Hf O O O O O Hf O Hf Hf O Hf O Hf O O O O O O Hf O Hf O O O O O Hf Hf O O O O Mg O O O O O Zr O O Zr Zr O Zr Mg O O O O O Zr O Zr", "tags": "1010111101100101101110101000101111011100001000010010101001000001011011002222222111221221121211111221122211222111212121212121212122112212121112111111111111111111111111", "positions_angstrom": [[3.783, 0.762, 14.406], [9.276, 6.598, 8.867], [2.631, 10.449, 11.166], [2.996, 5.014, 5.15], [7.038, 2.967, 10.663], [8.468, 7.594, 12.549], [8.257, 3.514, 11.614], [1.402, 1.646, 12.916], [1.563, 6.036, 6.881], [8.55, 6.334, 10.277], [1.014, 0.669, 11.71], [9.256, 2.443, 7.435], [2.486, 1.594, 8.875], [10.46, 0.897, 14.785], [8.118, 1.306, 7.324], [10.476, 10.027, 11.808], [3.89, 7.69, 10.81], [5.619, 5.34, 8.421], [4.935, 1.246, 10.154], [3.465, 0.624, 9.834], [6.075, 1.667, 13.477], [3.418, 9.474, 7.404], [9.99, 4.691, 13.936], [8.483, 7.932, 8.349], [4.218, 9.125, 12.925], [4.455, 5.193, 5.853], [5.246, 6.572, 5.491], [1.819, 4.564, 6.218], [4.143, 9.611, 14.482], [4.248, 5.209, 7.511], [3.094, 8.678, 11.844], [0.622, 3.253, 10.324], [4.278, 5.809, 16.321], [9.664, 3.754, 10.849], [0.328, 7.123, 8.814], [6.162, 6.832, 11.73], [7.447, 1.032, 12.86], [1.821, 3.932, 11.213], [0.644, 3.569, 8.722], [4.739, 2.2, 7.567], [10.146, 8.079, 6.44], [4.772, 8.794, 6.828], [7.747, 6.447, 11.706], [6.522, 4.073, 7.902], [7.016, 1.912, 6.29], [3.622, 9.763, 9.007], [6.17, 6.789, 7.949], [7.134, 0.488, 11.35], [5.922, 2.996, 6.811], [5.887, 7.631, 6.576], [6.578, 1.476, 10.174], [8.675, 8.676, 6.923], [1.776, 8.052, 12.366], [8.685, 10.321, 6.972], [0.62, 1.649, 10.482], [0.257, 4.085, 6.115], [2.465, 3.141, 6.739], [7.772, 4.907, 12.244], [2.119, 8.528, 7.257], [7.323, 1.287, 8.738], [10.026, 3.853, 7.568], [3.101, 0.407, 6.671], [5.366, 3.873, 5.551], [4.73, 6.328, 11.182], [0.922, 7.451, 7.32], [4.588, 2.136, 13.874], [3.909, 2.811, 12.552], [9.201, 5.213, 7.968], [2.893, 4.102, 12.466], [5.141, 5.362, 9.935], [3.167, 1.871, 7.419], [7.318, 8.254, 6.086], [10.019, 2.564, 21.946], [8.664, 9.568, 23.407], [3.413, 6.064, 23.416], [8.664, 6.063, 23.408], [10.032, 6.063, 21.939], [7.362, 4.311, 23.046], [10.032, 9.565, 21.938], [9.726, 5.973, 19.833], [6.779, 4.334, 17.708], [7.218, 2.557, 19.578], [2.117, 7.814, 23.046], [7.369, 7.814, 23.038], [1.775, 7.797, 17.789], [8.605, 0.828, 21.456], [6.214, 2.566, 23.474], [0.629, 2.631, 18.101], [0.558, 6.12, 18.249], [3.356, 4.306, 21.465], [0.514, 9.586, 16.309], [2.109, 0.816, 23.054], [9.669, 4.397, 17.786], [4.477, 9.589, 19.893], [7.246, 9.688, 19.156], [4.595, 8.061, 17.844], [3.116, 4.299, 15.978], [0.961, 2.564, 23.476], [5.884, 4.312, 21.662], [5.785, 2.525, 18.119], [5.663, 6.154, 17.829], [4.779, 6.064, 21.944], [0.636, 4.312, 21.663], [6.224, 6.069, 23.466], [9.805, 0.907, 17.763], [9.795, 2.591, 19.722], [3.368, 7.816, 21.462], [5.883, 0.818, 21.662], [4.767, 2.565, 21.953], [4.564, 2.522, 19.825], [3.32, 0.72, 19.345], [4.535, 5.954, 19.549], [6.225, 9.563, 23.468], [9.117, 2.892, 15.6], [5.894, 7.816, 21.65], [7.966, 9.476, 16.283], [7.362, 0.817, 23.045], [1.779, 4.41, 17.752], [4.779, 9.566, 21.946], [0.522, 9.467, 18.286], [3.405, 2.567, 23.434], [3.233, 7.88, 19.312], [8.606, 4.305, 21.457], [8.274, 4.379, 19.338], [0.972, 6.068, 23.47], [2.022, 9.579, 19.605], [3.413, 9.567, 23.418], [7.191, 6.07, 19.556], [0.635, 0.818, 21.663], [3.354, 0.828, 21.467], [8.234, 7.82, 19.332], [2.039, 6.068, 19.65], [2.111, 4.311, 23.052], [8.656, 2.566, 23.425], [7.786, 6.4, 15.297], [0.646, 7.815, 21.653], [5.463, 9.34, 15.326], [8.619, 7.816, 21.452], [8.4, 0.887, 19.321], [3.12, 4.283, 19.382], [9.694, 9.701, 19.83], [0.971, 9.561, 23.469], [0.433, 6.037, 16.153], [7.205, 1.206, 17.34], [10.383, 8.313, 12.569], [1.999, 2.534, 19.527], [3.816, 5.419, 12.161], [4.121, 3.65, 17.669], [2.727, 9.148, 15.126], [2.208, 4.217, 13.942], [8.169, 8.231, 14.652], [6.996, 7.62, 17.649], [4.535, 3.112, 15.141], [8.73, 0.831, 15.896], [6.063, 9.518, 17.401], [4.714, 0.708, 17.82], [9.193, 5.056, 15.704], [1.157, 7.834, 15.649], [10.046, 8.132, 14.483], [8.517, 2.314, 12.718], [9.769, 7.802, 18.073], [8.007, 10.49, 13.924], [1.45, 2.652, 15.903], [1.72, 0.465, 15.647], [1.885, 0.804, 17.691], [0.295, 2.893, 14.184]]}, "run_times": ["melt and quench of 2 cells with the learned potential PET-MAD, 64 runs (166 atoms): 2,265 to 5,915 s each on 4 vCPUs (AMD EPYC, Intel Xeon).", "r²SCAN relaxation, 128 runs (166 atoms): 116 to 1,186 s each on 16 vCPUs (AMD EPYC, Intel Xeon).", "HSE06 single point, 4 runs (166 atoms): 663 to 795 s each on 16 vCPUs (AMD EPYC, Intel Xeon)."]}